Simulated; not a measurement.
{"defect": "a vacancy of As", "place": "4.9 Å into the In₀.₅Ga₀.₅As from interface 2, the lower (110) face of In₀.₅Ga₀.₅As under Al₂O₃", "stack": "Al₂O₃ on In₀.₅Ga₀.₅As(110)", "series": ["the As vacancy in a stack of Al₂O₃ on In₀.₅Ga₀.₅As(110), by its depth at interface 2, the lower (110) face of In₀.₅Ga₀.₅As under Al₂O₃"], "model": "The clean cell has 262 atoms and is 11.8 × 12.5 Å in the plane. It repeats 18 Å of In₀.₅Ga₀.₅As and 12 Å of amorphous Al₂O₃, with no vacuum. The cell is a periodic stack of 18 Å of In₀.₅Ga₀.₅As(110), at its own r²SCAN lattice in the plane, and 12 Å of amorphous Al₂O₃, of about 3.2 g/cm³. The alloy is ordered, with In and Ga in alternate (110) planes, and Ga in the outer ones. The channel's two faces have 8 Ga–O, 4 As–Al, 2 Ga–H and 2 As–H bonds. The film has just enough oxygen to close every shell. The learned potentials NEP89 and PET-MAD melted the film and cooled it over about 110 ps, with restraints that kept the faces' chosen bonds, the layers and a small dipole, and kept it from crystallising. It was chosen from several such quenches for a clean gap and a weak field in the channel, in r²SCAN. r²SCAN made and undid 12 defects in it, to let it settle, and relaxed its atoms and its period. A real interface has many local structures, and this is only one model. Its faces' As was allowed to bond to the film's metal but not to O, which sets a large dipole. Six As and two Ga atoms there are threefold. In HSE06 the film's bands, and probably its defects' levels with them, lie 1.5 eV lower against the channel than on a cation-terminated (001) face, and the barrier for electrons is 1.2 eV in place of 2.8. Measured barriers are nearer the latter.", "method": "Plane-wave PAW DFT in our DFT code, with waves that fade out about a cutoff of 510 eV and end at 561, the one k-point (¼, ¼, ¼) and 0.01 eV of Gaussian smearing. The meta-GGA r²SCAN and the screened hybrid HSE06 each relaxed all the atoms, at a fixed lattice. The learned potential PET-MAD, which knows no charge, relaxed 70 starts near this site and proposed 24 forms. Rough neutral single points, and then the relaxed states' orbitals, suggested which charges could be stable with the Fermi level between about -0.2 and 1.1 eV on HSE06's scale below. No charge past ±4 was tried, nor past ±2 in a cell that differs from the clean one only by an O atom or an added H. r²SCAN relaxed the likeliest forms, and some that were built by rule, with the charge +3, +2, +1, 0, −1, −2, −3 or −4. In each charge that it held, it also relaxed any new form among the lowest two that another learned potential found from those forms and 32 or more distortions. That search had two rounds, whose starts and forms are counted together, repeats included. The second had more and other distortions, and handed up to twice as many forms to r²SCAN. HSE06 relaxed the lowest of them and further starts, with the charge +3, +2, +1, 0, −1, −2 or −3. Each charge's lowest state was then solved again, in every functional, with a free spin and a search for lower electronic states. A charge counts only if it stays at the defect. Its periodic images are removed by this study's own solution of Komsa and Pasquarello's model, with a Gaussian charge and a fitted dipole between layers of calculated permittivity, lined up at the far atoms. As a check, HSE06 relaxed each state again in a cell of twice the area, without that search. A layer's band edges are calculated apart, in the same functional on a k-mesh, and lined up by the potential at its inner atoms. They are the bulk material's, and lack a thin layer's confinement, though a monolayer's are those of the lone sheet. A crystal's have r²SCAN's shift from spin–orbit coupling, which nothing else has, and a glass's lie in the tails of its bands. No energy has vibrations or temperature.", "known_errors": "Against 10 measured levels of dangling bonds at Si and SiC under SiO₂, HSE06 was 0.58 eV off on average (28% of the gap). That failed our check, as it did no better between like cases than predicting no change. On Si its +1/0 levels were on average 0.31 eV too low (28%), and its 0/−1 levels 0.13 eV too high (12%). On SiC those of a C adatom over a second-layer C, which may not be the measured centre, were 2.01 eV too high (62%). Against 46 measured levels of main-group defects in bulk crystals, placed in the middle of such stacks' channels, HSE06 gave a value for 43, and was 0.13 eV off on average (7% of the gap). That missed our marks, but beat predicting no change between like cases. Against 24 measured levels of transition metals placed likewise, HSE06 was 0.18 eV off on average (13% of the gap). That passed our check. Against 9 measured levels in insulators, which are less surely assigned, HSE06 gave a value for 7, and was 0.54 eV off on average (8% of the insulator's calculated gap), mostly too low. That missed our marks, but beat predicting no change between like cases. Against 36 measured valence offsets at insulators, HSE06 was 0.73 eV off on average (36% of their size), mostly too low. That missed our marks, but beat predicting no change between like cases. HSE06's isotropic hyperfine couplings were a median of 22% from 9 measured ones. That missed our marks, but beat predicting no change between like cases. This stack's HSE06 barrier for holes from In₀.₅Ga₀.₅As into amorphous Al₂O₃, as a mean over its interfaces, is 1.04 eV (39%) over one laboratory's measurement. This stack's HSE06 barrier for electrons from the valence edge of In₀.₅Ga₀.₅As into amorphous Al₂O₃, as a mean over its interfaces, is 1.63 eV (48%) under the median of 2 laboratories' measurements. A 4×4 k-mesh moved r²SCAN's formation energies of seven defects by up to 0.03 eV (about 1%) in a stack on Si that is 12 Å wide, and a Si vacancy's by 0.18 eV (about 5%) in one of 11 Å. The search for forms had one round unless the method says two, and it can miss a lower one, above all in a glass. After one round, a harder search put some charge over 0.1 eV lower in r²SCAN in 18 of 70 random defects, by 0.55 eV on average (19% of those formation energies) and up to 1.3. After two, a third round did so in 8 of 50 others, by 0.47 eV on average (23% of those formation energies) and up to 1.0. A state with fewer than two unpaired electrons had our DFT code's light search for lower electronic states, and its standard one lowered none of 180 such states. In 139 defects, VASP's r²SCAN levels on the same structures differed by 0.02 eV on average (0.8% of the first layer's HSE06 gap).", "notes": ["At a level outside the gap of In₀.₅Ga₀.₅As, one of the two charges would in time give its carrier to those bands. It stays at the defect here, since this thin cell's gap is wider or its own atoms hold it."], "conventions": "Edges, levels and orbitals count from each functional's own valence edge of In₀.₅Ga₀.₅As, where that layer comes nearest to the defect. A formation energy has the Fermi level there, and exchanges atoms with grey As. A solid element has its r²SCAN structure, with rVV10 for As, a dense k-mesh, and no spin unless it's Cr, Mn, Fe, Co or Ni. Atoms keep their numbers in the clean stack. The near atoms' places count from the defect's centre, with z across the layers. Each is at its periodic image nearest that, so a bond may cross the cell's edge. An IAO charge is an atom's charge in our DFT code's intrinsic atomic orbitals. A distortion includes any shift of whole layers against each other, which so small a cell can exaggerate.", "the_site_in_the_clean_stack_in_HSE06": {"atoms": [{"atom": "As29", "bonds_angstrom": ["Ga 2.483", "Ga 2.493", "In 2.621", "In 2.659"], "bond_angles_degrees": [106.7, 109.1, 109.6, 110.0, 110.5, 111.0], "iao_charge": -0.17}], "distances_between_its_neighbours_angstrom": [4.09, 4.1, 4.17, 4.22, 4.22, 4.31]}, "band_edges_eV": {"HSE06": {"In₀.₅Ga₀.₅As": {"valence": 0.0, "conduction": 0.52}, "amorphous Al₂O₃": {"valence": -3.32, "conduction": 2.11}}, "HISS": {"In₀.₅Ga₀.₅As": {"valence": 0.0, "conduction": 0.84}, "amorphous Al₂O₃": {"valence": -3.88, "conduction": 2.63}}, "TASK": {"In₀.₅Ga₀.₅As": {"valence": 0.0, "conduction": 0.83}, "amorphous Al₂O₃": {"valence": -2.91, "conduction": 3.2}}, "r²SCAN": {"In₀.₅Ga₀.₅As": {"valence": 0.0, "conduction": 0.19}, "amorphous Al₂O₃": {"valence": -2.68, "conduction": 1.69}}, "G₀W₀ from HSE06, in the bulk crystal, on HSE06's scale, with no like correction to the defect's levels": {"known_error": "G₀W₀'s edges aren't shown to be better than the hybrids'. It has no vertex terms or vibrations, its gap of Si is 1.41 eV, or 26% over the 1.12 measured at room temperature, and a start from r²SCAN made seven crystals' gaps 6 to 15% narrower.", "In₀.₅Ga₀.₅As": {"valence": -0.53, "conduction": 0.14}}}, "lowest held charges as the Fermi level rises through the gap of In₀.₅Ga₀.₅As": {"HSE06": ["+1"], "HISS": ["+1"], "TASK": ["+1", "−1"], "r²SCAN": ["+1"]}, "charge_transition_levels": [{"charges": "+3/+2", "eV": {"HSE06": 0.09, "HISS": 0.21, "TASK": -0.27, "r²SCAN": -0.17}, "against In₀.₅Ga₀.₅As": {"in the gap": ["HSE06", "HISS"], "under the valence edge": ["TASK", "r²SCAN"]}, "in_HSE06": {"both_charges_can_be_the_lowest": false, "mass_weighted_distortion_angstrom_root_u": 9.1, "from the edges of In₀.₅Ga₀.₅As, eV": {"over_valence": 0.09, "under_conduction": 0.43}, "from the edges of amorphous Al₂O₃, eV": {"over_valence": 3.41, "under_conduction": 2.02}, "at the fixed atoms of charge +3": {"vertical_level_eV": 0.56, "relaxation_energy_eV": 0.47}, "eV in a cell of twice the area": 0.11}}, {"charges": "+3/+1", "eV": {"HSE06": -0.21, "HISS": -0.08, "TASK": -0.59, "r²SCAN": -0.43}, "against In₀.₅Ga₀.₅As": {"under the valence edge": ["HSE06", "HISS", "TASK", "r²SCAN"]}, "in_HSE06": {"both_charges_can_be_the_lowest": true, "mass_weighted_distortion_angstrom_root_u": 20.1, "note": "The two charges differ in their bonds, so the distortion and any relaxation energy include that rebonding, which may have a barrier.", "from the edges of In₀.₅Ga₀.₅As, eV": {"over_valence": -0.21, "under_conduction": 0.73}, "from the edges of amorphous Al₂O₃, eV": {"over_valence": 3.11, "under_conduction": 2.32}, "eV in a cell of twice the area": -0.19}}, {"charges": "+2/+1", "eV": {"HSE06": -0.51, "HISS": -0.38, "TASK": -0.9, "r²SCAN": -0.69}, "against In₀.₅Ga₀.₅As": {"under the valence edge": ["HSE06", "HISS", "TASK", "r²SCAN"]}, "in_HSE06": {"both_charges_can_be_the_lowest": false, "mass_weighted_distortion_angstrom_root_u": 13.3, "note": "The two charges differ in their bonds, so the distortion and any relaxation energy include that rebonding, which may have a barrier.", "from the edges of In₀.₅Ga₀.₅As, eV": {"over_valence": -0.51, "under_conduction": 1.03}, "from the edges of amorphous Al₂O₃, eV": {"over_valence": 2.81, "under_conduction": 2.63}, "at the fixed atoms of charge +2": {"vertical_level_eV": 0.34, "relaxation_energy_eV": 0.85}, "eV in a cell of twice the area": -0.49}}, {"charges": "+1/0", "eV": {"HSE06": 0.74, "HISS": 0.98, "TASK": 0.65, "r²SCAN": 0.54}, "against In₀.₅Ga₀.₅As": {"over the conduction edge": ["HSE06", "HISS", "r²SCAN"], "in the gap": ["TASK"]}, "in_HSE06": {"both_charges_can_be_the_lowest": false, "mass_weighted_distortion_angstrom_root_u": 10.2, "that without the shift of the whole In₀.₅Ga₀.₅As against the rest": 8.6, "note": "The two charges differ in their bonds, so the distortion and any relaxation energy include that rebonding, which may have a barrier.", "note_on_the_distortion": "Its largest move is H110's, about 14 Å from the defect, and may be a rearrangement of the stack's own. The atoms within 5 Å of the defect give 5.6 Å√u.", "from the edges of In₀.₅Ga₀.₅As, eV": {"over_valence": 0.74, "under_conduction": -0.22}, "from the edges of amorphous Al₂O₃, eV": {"over_valence": 4.07, "under_conduction": 1.37}, "at the fixed atoms of charge +1": {"vertical_level_eV": 1.18, "relaxation_energy_eV": 0.43}, "at the fixed atoms of charge 0": {"vertical_level_eV": 0.43, "relaxation_energy_eV": 0.32}, "eV in a cell of twice the area": 0.69}}, {"charges": "+1/−1", "eV": {"HSE06": 0.68, "HISS": 0.97, "TASK": 0.59, "r²SCAN": 0.49}, "against In₀.₅Ga₀.₅As": {"over the conduction edge": ["HSE06", "HISS", "r²SCAN"], "in the gap": ["TASK"]}, "in_HSE06": {"both_charges_can_be_the_lowest": true, "mass_weighted_distortion_angstrom_root_u": 23.3, "note": "The two charges differ in their bonds, so the distortion and any relaxation energy include that rebonding, which may have a barrier.", "from the edges of In₀.₅Ga₀.₅As, eV": {"over_valence": 0.68, "under_conduction": -0.16}, "from the edges of amorphous Al₂O₃, eV": {"over_valence": 4.0, "under_conduction": 1.44}, "eV in a cell of twice the area": 0.67}}, {"charges": "0/−1", "eV": {"HSE06": 0.61, "HISS": 0.96, "TASK": 0.52, "r²SCAN": 0.44}, "against In₀.₅Ga₀.₅As": {"over the conduction edge": ["HSE06", "HISS", "r²SCAN"], "in the gap": ["TASK"]}, "in_HSE06": {"both_charges_can_be_the_lowest": false, "mass_weighted_distortion_angstrom_root_u": 19.0, "note": "The two charges differ in their bonds, so the distortion and any relaxation energy include that rebonding, which may have a barrier.", "from the edges of In₀.₅Ga₀.₅As, eV": {"over_valence": 0.61, "under_conduction": -0.09}, "from the edges of amorphous Al₂O₃, eV": {"over_valence": 3.94, "under_conduction": 1.5}, "at the fixed atoms of charge 0": {"vertical_level_eV": 1.19, "relaxation_energy_eV": 0.58}, "eV in a cell of twice the area": 0.65}}], "U = E(q+1) + E(q−1) − 2E(q), in eV, by q": {"+2": {"HSE06": -0.6, "HISS": -0.59, "TASK": -0.62, "r²SCAN": -0.52}, "+1": {"HSE06": 1.26, "HISS": 1.36, "TASK": 1.55, "r²SCAN": 1.23}, "0": {"HSE06": -0.13, "HISS": -0.02, "TASK": -0.13, "r²SCAN": -0.1}, "−1": {"r²SCAN": 0.52}}, "charge_states": [{"charge": "+3", "formation_energy_eV": {"HSE06": 2.61, "HISS": 2.53, "r²SCAN": 3.27}, "in_HSE06": {"net_spin_moment_mu_B": 0, "atoms": [{"atom": "Ga28", "bonds_angstrom": {"As39": 2.397, "As25": 2.412, "As14": 2.428}, "bond_angles_degrees": [116.6, 120.1, 120.8], "iao_charge": 0.24, "iao_charge_in_the_clean_stack": 0.1}, {"atom": "Ga27", "bonds_angstrom": {"As38": 2.389, "As17": 2.39, "As26": 2.411}, "bond_angles_degrees": [114.8, 119.1, 124.0], "iao_charge": 0.24, "iao_charge_in_the_clean_stack": 0.1}, {"atom": "In37", "bonds_angstrom": {"As49": 2.558, "As44": 2.562, "As45": 2.563}, "bond_angles_degrees": [114.2, 119.4, 120.3], "iao_charge": 0.38, "iao_charge_in_the_clean_stack": 0.24}, {"atom": "In18", "bonds_angstrom": {"As1": 2.539, "As23": 2.59, "As20": 2.59}, "bond_angles_degrees": [111.9, 122.2, 122.4], "iao_charge": 0.34, "iao_charge_in_the_clean_stack": 0.23}], "distances_across_the_defect_angstrom": {"Ga28–In37": 5.03, "Ga27–In37": 5.1, "Ga28–Ga27": 5.14, "Ga27–In18": 5.19, "In37–In18": 5.2, "Ga28–In18": 5.21}, "largest_move_of_a_host_atom_angstrom": {"within 5 Å": 0.69, "beyond": 0.16}, "localised_orbitals": [{"eV": 0.53, "spin": "both", "filling": 0.0, "share_on_the_near_atoms": 0.68, "largest_shares": {"Ga28": 0.15, "In37": 0.13, "In18": 0.11, "Ga27": 0.11}}], "included_correction_for_periodic_images_eV": 0.5, "near_atoms_angstrom": {"Ga27": [1.83, 2.51, 0.13], "In37": [-1.84, -0.07, 2.56], "Ga28": [1.76, -2.62, 0.17], "In18": [-1.77, -0.01, -2.64], "As14": [2.81, -2.01, -1.94], "As17": [2.82, 2.02, -1.99], "As26": [0.03, 4.12, 0.05], "As38": [2.84, 2.0, 2.23], "As39": [2.83, -2.12, 2.25], "As20": [-3.03, -2.17, -1.97], "As49": [0.09, -0.05, 4.24], "As25": [0.02, -4.28, 0.07], "As23": [-3.11, 2.12, -2.05], "As44": [-3.16, 2.09, 2.14], "As1": [0.09, 0.0, -4.38], "Ga2": [1.08, -2.12, -3.7], "As45": [-3.18, -2.22, 2.15]}}, "change of HSE06's formation energy in a cell of twice the area, eV": -0.04}, {"charge": "+2", "formation_energy_eV": {"HSE06": 2.7, "HISS": 2.74, "r²SCAN": 3.1}, "in_HSE06": {"net_spin_moment_mu_B": 1, "atoms": [{"atom": "Ga28", "bonds_angstrom": {"As39": 2.401, "As25": 2.416, "As14": 2.438}, "bond_angles_degrees": [115.6, 118.8, 119.8], "iao_charge": 0.2, "iao_charge_in_the_clean_stack": 0.1}, {"atom": "Ga27", "bonds_angstrom": {"As38": 2.393, "As17": 2.399, "As26": 2.414}, "bond_angles_degrees": [114.5, 118.8, 122.7], "iao_charge": 0.22, "iao_charge_in_the_clean_stack": 0.1}, {"atom": "In37", "bonds_angstrom": {"As45": 2.638, "As44": 2.641, "As49": 2.649}, "bond_angles_degrees": [102.2, 106.2, 107.5], "iao_charge": 0.14, "iao_charge_in_the_clean_stack": 0.24}, {"atom": "In18", "bonds_angstrom": {"As1": 2.554, "As20": 2.589, "As23": 2.593}, "bond_angles_degrees": [112.0, 118.0, 119.2], "iao_charge": 0.29, "iao_charge_in_the_clean_stack": 0.23}], "distances_across_the_defect_angstrom": {"Ga28–In37": 4.34, "In37–In18": 4.34, "Ga27–In37": 4.48, "Ga28–In18": 4.93, "Ga27–In18": 4.95, "Ga28–Ga27": 4.99}, "largest_move_of_a_host_atom_angstrom": {"within 5 Å": 0.55, "beyond": 0.12}, "hirshfeld_spins": {"In37": 0.36, "In18": 0.09, "Ga28": 0.07, "As49": 0.06}, "hyperfine_couplings_MHz": [{"atom": "In37", "isotope": "In-115", "isotropic": 1500.3, "principal_values": [1397.9, 1400.1, 1703.1]}, {"atom": "As49", "isotope": "As-75", "isotropic": 22.9, "principal_values": [0.3, 2.9, 65.4]}, {"atom": "As45", "isotope": "As-75", "isotropic": 24.2, "principal_values": [6.2, 8.6, 57.8]}, {"atom": "As44", "isotope": "As-75", "isotropic": 20.3, "principal_values": [4.9, 7.2, 48.8]}], "localised_orbitals": [{"eV": -0.55, "spin": "up", "filling": 1.0, "share_on_the_near_atoms": 0.38, "largest_shares": {"In37": 0.16, "As105": 0.16, "As93": 0.04, "In18": 0.04}}, {"eV": 0.31, "spin": "down", "filling": 0.0, "share_on_the_near_atoms": 0.73, "largest_shares": {"In37": 0.25, "In18": 0.1, "Ga28": 0.09, "Ga27": 0.06}}, {"eV": 0.97, "spin": "up", "filling": 0.0, "share_on_the_near_atoms": 0.47, "largest_shares": {"Ga28": 0.12, "Ga27": 0.1, "In37": 0.04, "Ga8": 0.04}}, {"eV": 1.17, "spin": "up", "filling": 0.0, "share_on_the_near_atoms": 0.49, "largest_shares": {"In18": 0.14, "In37": 0.08, "As1": 0.05, "Ga8": 0.04}}], "included_correction_for_periodic_images_eV": 0.22, "near_atoms_angstrom": {"In37": [-1.47, -0.07, 1.95], "In18": [-1.71, -0.01, -2.38], "Ga28": [1.66, -2.52, 0.2], "Ga27": [1.76, 2.47, 0.14], "As14": [2.79, -2.0, -1.9], "As17": [2.8, 2.03, -1.97], "As38": [2.83, 2.01, 2.23], "As26": [0.01, 4.13, 0.07], "As49": [0.02, -0.04, 4.14], "As39": [2.81, -2.1, 2.27], "As20": [-3.06, -2.17, -1.93], "As44": [-3.1, 1.99, 2.14], "As1": [0.01, 0.01, -4.27], "As25": [0.0, -4.27, 0.09], "As23": [-3.12, 2.13, -2.0], "Ga2": [1.05, -2.09, -3.63], "As45": [-3.13, -2.11, 2.15]}}, "change of HSE06's formation energy in a cell of twice the area, eV": -0.02}, {"charge": "+1", "formation_energy_eV": {"HSE06": 2.19, "HISS": 2.36, "r²SCAN": 2.41}, "in_HSE06": {"net_spin_moment_mu_B": 0, "atoms": [{"atom": "Ga28", "bonds_angstrom": {"As39": 2.401, "As25": 2.416, "As14": 2.427}, "bond_angles_degrees": [116.1, 119.3, 119.4], "iao_charge": 0.21, "iao_charge_in_the_clean_stack": 0.1}, {"atom": "Ga27", "bonds_angstrom": {"As38": 2.398, "As17": 2.398, "As26": 2.417}, "bond_angles_degrees": [115.3, 118.1, 123.0], "iao_charge": 0.22, "iao_charge_in_the_clean_stack": 0.1}, {"atom": "In37", "bonds_angstrom": {"As44": 2.674, "As45": 2.676, "As49": 2.743, "In18": 3.036}, "bond_angles_degrees": [98.2, 98.3, 98.7, 102.0, 102.6, 147.9], "iao_charge": 0.11, "iao_charge_in_the_clean_stack": 0.24}, {"atom": "In18", "bonds_angstrom": {"As1": 2.661, "As20": 2.681, "As23": 2.703, "In37": 3.036}, "bond_angles_degrees": [94.1, 97.0, 98.2, 99.0, 99.8, 157.5], "iao_charge": 0.11, "iao_charge_in_the_clean_stack": 0.23}], "distances_across_the_defect_angstrom": {"In37–In18": 3.04, "Ga28–In37": 4.23, "Ga28–In18": 4.24, "Ga27–In18": 4.29, "Ga27–In37": 4.35, "Ga28–Ga27": 5.01}, "new_bonds_angstrom": {"In18–In37": 3.04}, "largest_move_of_a_host_atom_angstrom": {"within 5 Å": 0.78, "beyond": 0.32}, "localised_orbitals": [{"eV": 1.11, "spin": "both", "filling": 0.0, "share_on_the_near_atoms": 0.52, "largest_shares": {"Ga28": 0.14, "Ga27": 0.12, "In18": 0.04, "Ga30": 0.04}}, {"eV": 1.49, "spin": "both", "filling": 0.0, "share_on_the_near_atoms": 0.41, "largest_shares": {"In37": 0.09, "In18": 0.07, "As1": 0.04, "As49": 0.03}}, {"eV": 1.7, "spin": "both", "filling": 0.0, "share_on_the_near_atoms": 0.38, "largest_shares": {"Ga27": 0.14, "Ga28": 0.04, "In48": 0.03, "As25": 0.03}}], "included_correction_for_periodic_images_eV": 0.06, "near_atoms_angstrom": {"In18": [-1.37, -0.03, -1.44], "In37": [-1.46, -0.05, 1.6], "Ga28": [1.66, -2.53, 0.17], "Ga27": [1.75, 2.49, 0.11], "As1": [-0.29, 0.03, -3.87], "As14": [2.77, -2.0, -1.92], "As49": [-0.07, -0.04, 3.96], "As17": [2.78, 2.03, -2.01], "As38": [2.8, 2.02, 2.21], "As20": [-3.04, -2.09, -1.88], "As26": [-0.01, 4.15, 0.06], "As39": [2.79, -2.09, 2.24], "As23": [-3.08, 2.01, -1.93], "Ga2": [0.93, -2.03, -3.55], "As44": [-3.12, 1.98, 2.12], "As25": [-0.02, -4.26, 0.07], "As45": [-3.13, -2.07, 2.12]}}, "change of HSE06's formation energy in a cell of twice the area, eV": 0.0, "higher_forms_without_the_electronic_search": {"HSE06": [{"eV_higher": 0.18, "net_spin_moment_mu_B": 0, "new_bonds_angstrom": {"Ga28–In37": 3.0}}], "r²SCAN": [{"eV_higher": 0.17, "net_spin_moment_mu_B": 0, "new_bonds_angstrom": {"Ga28–In37": 3.0}}, {"eV_higher": 0.35, "net_spin_moment_mu_B": 0}]}}, {"charge": "0", "formation_energy_eV": {"HSE06": 2.93, "HISS": 3.34, "r²SCAN": 2.95}, "in_HSE06": {"net_spin_moment_mu_B": 1, "atoms": [{"atom": "Ga28", "bonds_angstrom": {"As39": 2.485, "As25": 2.494, "As14": 2.529}, "bond_angles_degrees": [106.5, 107.7, 109.0], "iao_charge": -0.01, "iao_charge_in_the_clean_stack": 0.1}, {"atom": "Ga27", "bonds_angstrom": {"As17": 2.402, "As38": 2.405, "As26": 2.412}, "bond_angles_degrees": [115.0, 117.7, 122.5], "iao_charge": 0.21, "iao_charge_in_the_clean_stack": 0.1}, {"atom": "In37", "bonds_angstrom": {"As45": 2.682, "As44": 2.7, "As49": 2.755, "In18": 3.0}, "bond_angles_degrees": [97.2, 97.3, 97.7, 101.3, 104.0, 149.2], "iao_charge": 0.12, "iao_charge_in_the_clean_stack": 0.24}, {"atom": "In18", "bonds_angstrom": {"As1": 2.661, "As20": 2.679, "As23": 2.711, "In37": 3.0}, "bond_angles_degrees": [94.4, 97.2, 97.4, 99.4, 101.2, 156.5], "iao_charge": 0.12, "iao_charge_in_the_clean_stack": 0.23}], "distances_across_the_defect_angstrom": {"In37–In18": 3.0, "Ga28–In37": 3.63, "Ga28–In18": 3.75, "Ga27–In18": 4.24, "Ga27–In37": 4.31, "Ga28–Ga27": 4.56}, "new_bonds_angstrom": {"In18–In37": 3.0, "H110–Al204": 1.92}, "largest_move_of_a_host_atom_angstrom": {"within 5 Å": 0.78, "beyond": 1.09}, "hirshfeld_spins": {"Ga28": 0.31, "As39": 0.06, "In18": 0.06, "As25": 0.06}, "hyperfine_couplings_MHz": [{"atom": "Ga28", "isotope": "Ga-69", "isotropic": 2011.6, "principal_values": [1951.7, 1953.2, 2129.9]}, {"atom": "In18", "isotope": "In-115", "isotropic": 491.9, "principal_values": [472.2, 482.7, 520.9]}, {"atom": "As25", "isotope": "As-75", "isotropic": 172.0, "principal_values": [155.4, 160.6, 199.9]}, {"atom": "In37", "isotope": "In-115", "isotropic": 160.8, "principal_values": [142.9, 154.2, 185.3]}], "localised_orbitals": [{"eV": 0.49, "spin": "up", "filling": 1.0, "share_on_the_near_atoms": 0.66, "largest_shares": {"Ga28": 0.24, "As39": 0.06, "In18": 0.06, "As25": 0.05}}, {"eV": 1.15, "spin": "down", "filling": 0.0, "share_on_the_near_atoms": 0.58, "largest_shares": {"Ga28": 0.19, "Ga27": 0.08, "In18": 0.05, "As25": 0.04}}, {"eV": 1.5, "spin": "up", "filling": 0.0, "share_on_the_near_atoms": 0.39, "largest_shares": {"Ga27": 0.13, "Ga8": 0.05, "Ga28": 0.04, "As7": 0.04}}, {"eV": 1.6, "spin": "up", "filling": 0.0, "share_on_the_near_atoms": 0.4, "largest_shares": {"In37": 0.11, "In18": 0.08, "As1": 0.04, "As49": 0.04}}], "included_correction_for_periodic_images_eV": 0.0, "near_atoms_angstrom": {"In18": [-1.41, -0.04, -1.42], "In37": [-1.46, -0.12, 1.57], "Ga28": [1.25, -2.11, 0.22], "Ga27": [1.7, 2.42, 0.1], "As14": [2.72, -2.01, -1.83], "As1": [-0.31, 0.02, -3.85], "As49": [-0.09, -0.1, 3.97], "As17": [2.77, 2.03, -2.01], "As38": [2.77, 1.96, 2.2], "As26": [-0.03, 4.1, 0.07], "As39": [2.73, -2.17, 2.21], "As20": [-3.06, -2.11, -1.84], "Ga2": [0.95, -2.03, -3.5], "As23": [-3.12, 2.0, -1.93], "As44": [-3.15, 1.91, 2.13], "As25": [0.0, -4.26, 0.09], "As45": [-3.15, -2.13, 2.14]}}, "change of HSE06's formation energy in a cell of twice the area, eV": -0.05, "higher_forms_without_the_electronic_search": {"HSE06": [{"eV_higher": 0.06, "net_spin_moment_mu_B": 1, "new_bonds_angstrom": {"In18–In37": 3.0}}, {"eV_higher": 0.22, "net_spin_moment_mu_B": 1, "new_bonds_angstrom": {"Ga28–In37": 3.01}}], "r²SCAN": [{"eV_higher": 0.05, "net_spin_moment_mu_B": 1, "new_bonds_angstrom": {"In18–In37": 3.01}}, {"eV_higher": 0.15, "net_spin_moment_mu_B": 1, "new_bonds_angstrom": {"Ga28–In37": 3.01}}, {"eV_higher": 0.47, "net_spin_moment_mu_B": 1, "new_bonds_angstrom": {"In18–In37": 3.01}}]}}, {"charge": "−1", "formation_energy_eV": {"HSE06": 3.54, "HISS": 4.31, "r²SCAN": 3.4}, "in_HSE06": {"net_spin_moment_mu_B": 0, "atoms": [{"atom": "Ga28", "bonds_angstrom": {"As25": 2.473, "As39": 2.49, "As14": 2.62, "In37": 2.918}, "bond_angles_degrees": [99.1, 100.0, 103.6, 104.4, 110.7, 137.9], "iao_charge": 0.01, "iao_charge_in_the_clean_stack": 0.1}, {"atom": "Ga27", "bonds_angstrom": {"As26": 2.463, "As17": 2.469, "As38": 2.603, "In18": 2.903}, "bond_angles_degrees": [97.3, 101.2, 103.0, 104.0, 107.0, 141.2], "iao_charge": -0.01, "iao_charge_in_the_clean_stack": 0.1}, {"atom": "In37", "bonds_angstrom": {"As45": 2.679, "As49": 2.682, "As44": 2.851, "Ga28": 2.918}, "bond_angles_degrees": [89.9, 95.2, 98.3, 102.8, 105.7, 156.5], "iao_charge": 0.16, "iao_charge_in_the_clean_stack": 0.24}, {"atom": "In18", "bonds_angstrom": {"As1": 2.663, "As23": 2.719, "Ga27": 2.903, "As20": 2.952}, "bond_angles_degrees": [86.6, 93.4, 101.0, 107.4, 110.1, 149.0], "iao_charge": 0.17, "iao_charge_in_the_clean_stack": 0.23}, {"atom": "Ga8", "bonds_angstrom": {"As20": 2.436, "As7": 2.458, "As9": 2.501}, "bond_angles_degrees": [112.6, 117.5, 123.4], "iao_charge": 0.29, "iao_charge_in_the_clean_stack": 0.37}, {"atom": "O170", "bonds_angstrom": {"Al253": 1.7, "Al152": 1.741}, "bond_angles_degrees": [114.2], "iao_charge": -0.94, "iao_charge_in_the_clean_stack": -0.86}], "distances_across_the_defect_angstrom": {"Ga27–In18": 2.9, "Ga28–In37": 2.92, "In37–In18": 3.51, "Ga28–In18": 3.82, "Ga27–In37": 3.84, "Ga28–Ga27": 4.11}, "new_bonds_angstrom": {"In18–Ga27": 2.9, "Ga28–In37": 2.92, "H110–Al204": 1.91}, "broken_bonds_angstrom": {"Ga8–O170": 3.02}, "largest_move_of_a_host_atom_angstrom": {"within 5 Å": 0.91, "beyond": 1.11}, "localised_orbitals": [{"eV": 0.06, "spin": "both", "filling": 1.0, "share_on_the_near_atoms": 0.66, "largest_shares": {"Ga27": 0.09, "Ga28": 0.07, "In37": 0.07, "In18": 0.06}}, {"eV": 1.37, "spin": "both", "filling": 0.0, "share_on_the_near_atoms": 0.45, "largest_shares": {"In18": 0.07, "In37": 0.06, "Ga28": 0.06, "Ga27": 0.05}}], "included_correction_for_periodic_images_eV": 0.01, "near_atoms_angstrom": {"In18": [-0.98, 0.56, -1.63], "In37": [-1.18, -0.41, 1.74], "Ga28": [0.93, -1.98, 0.5], "Ga27": [1.04, 2.07, -0.19], "As14": [2.5, -1.82, -1.6], "As38": [2.51, 1.95, 1.96], "As20": [-2.9, -1.68, -1.69], "As44": [-3.0, 1.77, 2.03], "As17": [2.67, 2.24, -2.03], "Ga2": [0.96, -1.85, -3.49], "As39": [2.67, -2.13, 2.27], "As1": [-0.21, 0.17, -4.15], "As49": [-0.07, -0.11, 4.16], "As25": [-0.1, -4.19, 0.09], "As26": [-0.06, 4.26, 0.02], "As23": [-3.12, 2.2, -1.99], "As45": [-3.18, -2.13, 2.22], "Ga8": [-4.63, -1.71, -3.41], "O170": [-3.15, -3.21, -5.56], "As7": [-5.92, 0.28, -4.05], "Al253": [-2.89, -1.96, -6.68], "As9": [-5.76, -3.93, -3.6], "Al152": [-3.21, -4.8, -6.27]}}, "change of HSE06's formation energy in a cell of twice the area, eV": -0.02, "higher_forms_without_the_electronic_search": {"HSE06": [{"eV_higher": 0.25, "net_spin_moment_mu_B": 0, "new_bonds_angstrom": {"Ga27–In37": 2.83, "Ga28–In37": 2.82}, "broken_bonds_angstrom": {"In37–As45": 3.04}}], "r²SCAN": [{"eV_higher": 0.13, "net_spin_moment_mu_B": 0, "new_bonds_angstrom": {"Ga27–In37": 2.84, "Ga28–In37": 2.82}, "broken_bonds_angstrom": {"In37–As45": 3.04}}, {"eV_higher": 0.17, "net_spin_moment_mu_B": 0, "new_bonds_angstrom": {"In18–In37": 2.97, "Ga28–In37": 2.83}}, {"eV_higher": 0.23, "net_spin_moment_mu_B": 0, "new_bonds_angstrom": {"Ga27–In37": 2.91}}, {"eV_higher": 0.32, "net_spin_moment_mu_B": 0, "new_bonds_angstrom": {"In18–In37": 3.04, "Ga27–Ga28": 2.64}, "broken_bonds_angstrom": {"As25–Ga28": 3.68}}]}}], "HSE06's levels beyond that range, without the electronic search, eV": {"−1/−2": 1.36}, "charges_tried_and_not_held": {"HSE06": {"−3": "the charge or a change of bonds went elsewhere in the stack"}, "r²SCAN": {"−4": "the charge or a change of bonds went elsewhere in the stack"}}, "agreement_of_the_functionals": {"formation_energies_of_one_sign": "5 of 5"}, "run_times": ["r²SCAN relaxation in our DFT code (262 atoms): 150 s on 16 vCPUs (AMD EPYC).", "search of the defect's forms with the learned potential PET-MAD, 2 runs (261 atoms): 335 to 377 s each on 16 vCPUs (AMD EPYC).", "r²SCAN single point with a search for lower states in our DFT code (262 atoms): 126 s on 32 vCPUs (AMD EPYC).", "r²SCAN rough single points on the proposed forms in our DFT code, 4 runs (261 atoms): 238 to 293 s each on 16 vCPUs (AMD EPYC 9755, Intel Xeon 6975P-C).", "r²SCAN relaxation in our DFT code, 62 runs (261 to 262 atoms): 15 to 64 s each on one H100.", "relaxations with a learned potential, and not DFT, 14 runs (261 atoms): 5 to 21 s each on one shared H100.", "r²SCAN single point with a search for lower states in our DFT code, 8 runs (261 atoms): 16 to 26 s each on one H100.", "HSE06 relaxation in our DFT code, 2 runs (262 to 524 atoms): 30 to 64 s each on one H200.", "HSE06 single point with a search for lower states in our DFT code (262 atoms): 59 s on one H200.", "HSE06 relaxation in our DFT code, 19 runs (261 to 523 atoms): 22 to 195 s each on one H100.", "HSE06 single point with a search for lower states in our DFT code, 11 runs (261 atoms): 54 to 71 s each on one H100.", "HISS single point with a search for lower states in our DFT code, 6 runs (261 to 262 atoms): 73 to 85 s each on one H100.", "TASK single point with a search for lower states in our DFT code, 5 runs (261 atoms): 16 to 29 s each on one H100.", "TASK single point with a search for lower states in our DFT code (262 atoms): 118 s on 32 vCPUs (AMD EPYC)."]}